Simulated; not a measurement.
{"fragment": "cyclo[C(C(C)(CH2))CCHC(CH3)(O)CHCH]", "formula": "C10H8O", "face": "Ru(10-11)", "about": "Part of a network of reactions for the thermal atomic layer deposition of Ru on itself. The slab was cut from the crystal at rev-vdW-DF2's lattice (a = 2.711, c = 4.276 Å), and is 6.5 Å thick, with its lowest 50% of atoms held. In rev-vdW-DF2 its surface energy is 10% above that of the lowest face that was tried, (0001). In rev-vdW-DF2's tests of this slab with Cl, CO and an adatom, a finer k-mesh than the energies' moved an energy of adsorption by up to 0.02 eV (1.0%), a wider cell (where the site was the same) by 0.008 eV (0.4%), and more held layers by 0.09 eV (4.8%), where the percentages are of those energies' mean size.", "method": "Plane-wave PAW DFT. rev-vdW-DF2 made the structures and vibrations, from starts that learned potentials proposed, and r²SCAN+rVV10, optB88-vdW and RPBE are single points on those structures. optB88-vdW is close kin to rev-vdW-DF2, so their agreement shows little, and RPBE has no dispersion, so it binds large fragments too weakly. A star marks what is adsorbed. Each fragment is alone in its cell on a clean face, where a film that grows is crowded and rough. Energies are electronic, with no zero-point energy unless they say so. The slab is Ru96, with its lowest 48 atoms held, in a cell of 1.59 nm² by 25 Å, with a dipole correction. Its k-mesh is 2×2 shifted for structures and 2×2 shifted for energies, which are extrapolated from a Gaussian smearing of 0.2 eV. Each energy had a search for lower electronic states. rev-vdW-DF2's also tested for a magnet, and the other methods have spin only where it found one. Free molecules and solids were relaxed in rev-vdW-DF2 too, in cells and meshes of their own, and each method has one cutoff for them and the slab. Atoms count as bonded within 1.22 times the sum of their covalent radii plus 0.1 Å, and hollows of different stacking aren't told apart. Wavenumbers are with the slab held still, so by the reduced mass the stretch of a bond to one of its atoms is too low, by up to about half where that atom is much the lighter.", "search": "The learned potential PET-MAD relaxed 112 starts, which were made by docking it at random sites. It then tried 96 changes to the lowest. Another learned potential relaxed 144 more starts. DFT relaxed 4 of the proposed structures.", "known_errors": ["Against 9 binding energies of H, O and small molecules on Ru, Rh and Ir, derived from measurements, the mean absolute error was 0.33 eV (29% of the mean size) in rev-vdW-DF2, 0.49 (43%) in r²SCAN+rVV10, 0.33 (29%) in optB88-vdW and 0.29 (25%) in RPBE. In rev-vdW-DF2, all of them were too strong. RPBE's error is mostly that of NH₃ and two alkanes, which it binds too weakly or not at all. In rev-vdW-DF2, 7 differences between them of over 0.2 eV (0.61 on average) were 25% off, and 100% had the right sign. So rev-vdW-DF2 missed our pass mark (0.2 eV and 25%, with differences under 50% off and 85% right in sign). Trends between faces are barely tested. No measured case had a halogen, a precursor or a large ligand, or was on Mo or a compound.", "A random 75 early fragments were searched again, about three times as hard and from another seed. In rev-vdW-DF2 that found a state over 0.1 eV lower (3% of a mean formation energy) in 6 of them, by at most 0.8 eV. The larger ones among them had had about 50 to 65 starts on PET-MAD, where later ones have 112."], "first_starts_that_became_something_else_on_PET-MAD": {"CH3C(O)CHCC(C(C)(CH2))CHCH*": 12, "[C][C]([CH2])[C]1[C][CH][C]2([CH3])[O][CH]2[CH]1*": 7, "CH3C(O)CHCHC(CCH)C(C)CH2*": 6, "cyclo[C(C(C)(CH2))CCHC(CH3)(O)CCH]* + H*": 4, "others": 14}, "formation_energy_eV": {"reaction": "10 CH4(g) + H2O(g) → cyclo[C(C(C)(CH2))CCHC(CH3)(O)CHCH]* + 17 H2(g)", "rev-vdW-DF2": 8.11, "r²SCAN+rVV10": 9.17, "optB88-vdW": 8.41, "RPBE": 12.39, "range": "4.28 eV, 45% of their mean size (1.06 eV without RPBE)", "signs": "agree"}, "in_rev-vdW-DF2": {"bonded": "C to 4 Ru; C to 1 Ru (×5); C to 2 Ru (×2); O to 2 Ru", "bonds_to_the_slab_Å": {"C1–Ru(s)": [2.16, 2.16, 2.16, 2.17], "C2–Ru(s)": [2.12], "C3–Ru(s)": [2.21], "C6–Ru(s)": [2.24], "C7–Ru(s)": [2.13, 2.2], "C8–Ru(s)": [2.15], "O15–Ru(s)": [2.09, 2.13], "C16–Ru(s)": [2.12], "C18–Ru(s)": [2.35, 2.52]}, "own_bonds_Å": {"C1–C2": 1.48, "C2–C3": 1.48, "C2–C6": 1.48, "C6–C7": 1.46, "C7–C8": 1.44, "C8–C10": 1.53, "C10–C11": 1.53, "C10–O15": 1.48, "C10–C16": 1.52, "C6–C18": 1.49, "C16–C18": 1.46}, "bader_charge_e": -1.86, "bader_charges_e": {"C1": -0.57, "C2": -0.06, "C3": -0.17, "C6": -0.08, "C7": -0.27, "C8": -0.17, "C10": 0.45, "C11": 0.03, "O15": -0.93, "C16": -0.13, "C18": -0.16}, "work_function_eV": {"clean": 5.2, "with_it": 4.61}, "d_band_centre_of_the_bonded_atoms_when_clean_eV": -1.38, "largest_move_of_a_slab_atom_Å": 0.14, "wavenumbers_cm-1": "135 146 187 210 230 248 282 300 329 358 379 413 435 462 468 492 519 536 554 560 591 607 645 667 699 764 782 824 879 908 916 927 962 1008 1017 1037 1074 1117 1163 1196 1228 1232 1271 1311 1332 1348 1373 1425 1434 2617 2942 2944 2950 3006 3015 3021 3022", "poses_and_their_eV_above_it_on_the_structures_mesh": [["C to 4 Ru; C to 1 Ru (×5); C to 2 Ru (×2); O to 2 Ru", 0.0], ["C to 4 Ru; C to 1 Ru (×6); C to 2 Ru; O to 1 Ru", 0.09], ["C to 4 Ru; C to 2 Ru; C to 1 Ru (×5); C to 3 Ru; O to 2 Ru", 0.16], ["C to 3 Ru; C to 1 Ru (×6); C to 2 Ru; O to 2 Ru", 0.32]], "structure_Å": "C1 0.00 0.00 0.91; C2 1.25 -0.07 1.70; C3 1.87 -1.38 2.02; H4 1.15 -2.11 2.41; H5 2.77 -1.31 2.64; C6 2.03 1.19 1.71; C7 3.48 1.20 1.50; C8 4.20 2.43 1.69; H9 5.30 2.33 1.95; C10 3.62 3.72 2.26; C11 4.02 3.93 3.72; H12 5.12 3.96 3.81; H13 3.64 3.11 4.34; H14 3.61 4.88 4.10; O15 4.20 4.87 1.53; C16 2.10 3.72 2.09; H17 1.60 4.48 2.71; C18 1.34 2.49 1.90; H19 0.37 2.45 2.42; Ru(s) -0.01 -1.81 -0.26; Ru(s) 1.74 0.29 -0.33; Ru(s) -0.30 1.96 0.07; Ru(s) -2.00 -0.13 0.08; Ru(s) 2.62 -2.21 0.11; Ru(s) 3.55 2.37 -0.36; Ru(s) 4.37 -0.10 0.08; Ru(s) 5.23 4.49 -0.25; Ru(s) 3.20 6.13 0.13; Ru(s) 1.44 4.00 0.10"}, "run_times": ["a search for a fragment's poses with the learned potential PET-MAD (115 atoms): 1,835 s on 16 vCPUs (Intel Xeon).", "relaxations with a learned potential, and not DFT (115 atoms): 26 s on one shared H100.", "rev-vdW-DF2 relaxation of a slab, 5 runs (96 to 115 atoms): 107 to 312 s each on 16 vCPUs (AMD EPYC, Intel Xeon).", "rev-vdW-DF2 single point on a slab, with a search for lower electronic states, 4 runs (96 to 115 atoms): 45 to 1,002 s each on 16 vCPUs (AMD EPYC, Intel Xeon).", "r²SCAN+rVV10 single point on a slab, with a search for lower electronic states, 2 runs (96 to 115 atoms): 422 to 1,404 s each on 16 vCPUs (Intel Xeon).", "optB88-vdW single point on a slab, with a search for lower electronic states, 2 runs (96 to 115 atoms): 58 to 95 s each on 16 vCPUs (AMD EPYC).", "RPBE single point on a slab, with a search for lower electronic states, 2 runs (96 to 115 atoms): 39 to 83 s each on 16 vCPUs (AMD EPYC, Intel Xeon).", "rev-vdW-DF2 force constants of an adsorbate by finite differences in the DFT code, 4 runs (115 atoms): 923 to 1,946 s each on 16 vCPUs (AMD EPYC, Intel Xeon)."]}